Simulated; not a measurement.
{"series": "The ions of LaCpₙ, in the gas", "what_changes": "the number of Cp ligands, n", "about": "These values are gathered from the members' own records, and the series may have further members that aren't given here. A pair of members is compared in the methods that have both. The methods disagree on it if two put it in opposite orders, each by more than any stated margin, and it's otherwise too close to tell if one is within that margin. Signs are counted likewise. A percentage is null where the mean size is within the margin. Agreement between methods doesn't show that they're right.", "quantities": [{"quantity": "the vertical ionisation energy, in eV", "methods_and_checks": ["Single points in PySCF, in a triple-zeta basis with diffuse functions (quadruple zeta for CCSD(T)), on ωB97X-D3(BJ) structures, with a shared spin–orbit shift and, unless the value is vertical, zero-point energy. A member may never have been made. The check that follows covers only the members that are marked as within it. On 24 measured vertical ionisation energies of transition metals' compounds (d⁰ and d¹⁰ halides and oxides, metallocenes and two carbonyls), ωB97M-V is off by a mean of 0.22 eV (2.3%), which passes the limit of 5% that was set beforehand, as do its trends."], "members": [{"member": "LaCp", "note": "The methods disagree on the spin of LaCp: the triplet is lower in PBE0-D3(BJ) and r²SCAN-D4, by up to 0.06 eV. The relaxed LaCp is taken as the singlet in every method. The lowest state of LaCp⁺ at the neutral's structure differs from the neutral's by more than one electron's orbital, so a spectrum's first strong band may be another's. Its own record has more doubts.", "ωB97M-V": 4.83, "PBE0-D3(BJ)": 4.88, "r²SCAN-D4": 4.96, "B2GP-PLYP-D3(BJ)": 4.91, "CCSD(T)": 4.96}, {"member": "LaCp2", "ωB97M-V": 4.5, "PBE0-D3(BJ)": 4.6, "r²SCAN-D4": 4.68, "B2GP-PLYP-D3(BJ)": 4.56}, {"member": "LaCp3", "note": "ωB97M-V lies 0.35 eV outside the other functionals' range for this value, so the main value is unsure. In smaller compounds of transition metals where it did so, CCSD(T) usually lay towards the others.", "ωB97M-V": 7.68, "PBE0-D3(BJ)": 7.24, "r²SCAN-D4": 7.07, "B2GP-PLYP-D3(BJ)": 7.33}], "agreement": {"margin": 0.05, "all methods": {"on_each_member's_sign": {"agree": 3, "disagree": 0}, "on_each_pair's_order": {"agree": 3, "disagree": 0}}, "PBE0-D3(BJ) against ωB97M-V": {"on_each_member's_sign": {"agree": 3, "disagree": 0}, "on_each_pair's_order": {"agree": 3, "disagree": 0}, "mean_difference": -0.0967, "mean_absolute_difference_as_percent_of_the_mean_size": 3.5, "mean_absolute_difference_in_changes_between_members_as_percent_of_their_mean_size": 17.0}, "r²SCAN-D4 against ωB97M-V": {"on_each_member's_sign": {"agree": 3, "disagree": 0}, "on_each_pair's_order": {"agree": 3, "disagree": 0}, "mean_difference": -0.1, "mean_absolute_difference_as_percent_of_the_mean_size": 5.4, "mean_absolute_difference_in_changes_between_members_as_percent_of_their_mean_size": 24.8}, "B2GP-PLYP-D3(BJ) against ωB97M-V": {"on_each_member's_sign": {"agree": 3, "disagree": 0}, "on_each_pair's_order": {"agree": 3, "disagree": 0}, "mean_difference": -0.07, "mean_absolute_difference_as_percent_of_the_mean_size": 2.9, "mean_absolute_difference_in_changes_between_members_as_percent_of_their_mean_size": 13.5}}}, {"quantity": "the adiabatic ionisation energy, in eV", "methods_and_checks": ["Single points in PySCF, in a triple-zeta basis with diffuse functions (quadruple zeta for CCSD(T)), on ωB97X-D3(BJ) structures, with a shared spin–orbit shift and, unless the value is vertical, zero-point energy. A member may never have been made. Each ion has the lowest form that any start reached. Other isomers weren't searched for, and may lie lower. The check that follows covers only the members that are marked as within it. On 23 measured adiabatic ionisation energies of transition metals' compounds (small oxides, carbonyls, Cp compounds and three monofluorides), ωB97M-V is off by a mean of 0.22 eV (2.9%), which passes the limit of 5% that was set beforehand, as do its trends."], "members": [{"member": "LaCp", "note": "The methods disagree on the spin of LaCp: the triplet is lower in PBE0-D3(BJ) and r²SCAN-D4, by up to 0.06 eV. The relaxed LaCp is taken as the singlet in every method. In ωB97M-V, LaCp is a mixture of spins (⟨S²⟩ is 0.45, against 0.00 for a pure singlet), and no energy is corrected for that.", "ωB97M-V": 4.76, "PBE0-D3(BJ)": 4.78, "r²SCAN-D4": 4.87, "B2GP-PLYP-D3(BJ)": 4.83, "CCSD(T)": 4.88}, {"member": "LaCp2", "ωB97M-V": 4.52, "PBE0-D3(BJ)": 4.62, "r²SCAN-D4": 4.72, "B2GP-PLYP-D3(BJ)": 4.6}, {"member": "LaCp3", "ωB97M-V": 7.48, "PBE0-D3(BJ)": 7.2, "r²SCAN-D4": 7.06, "B2GP-PLYP-D3(BJ)": 7.4}], "agreement": {"margin": 0.05, "all methods": {"on_each_member's_sign": {"agree": 3, "disagree": 0}, "on_each_pair's_order": {"agree": 3, "disagree": 0}}, "PBE0-D3(BJ) against ωB97M-V": {"on_each_member's_sign": {"agree": 3, "disagree": 0}, "on_each_pair's_order": {"agree": 3, "disagree": 0}, "mean_difference": -0.0533, "mean_absolute_difference_as_percent_of_the_mean_size": 2.4, "mean_absolute_difference_in_changes_between_members_as_percent_of_their_mean_size": 12.8}, "r²SCAN-D4 against ωB97M-V": {"on_each_member's_sign": {"agree": 3, "disagree": 0}, "on_each_pair's_order": {"agree": 3, "disagree": 0}, "mean_difference": -0.0367, "mean_absolute_difference_as_percent_of_the_mean_size": 4.4, "mean_absolute_difference_in_changes_between_members_as_percent_of_their_mean_size": 20.9}, "B2GP-PLYP-D3(BJ) against ωB97M-V": {"on_each_member's_sign": {"agree": 3, "disagree": 0}, "on_each_pair's_order": {"agree": 3, "disagree": 0}, "mean_difference": 0.0233, "mean_absolute_difference_as_percent_of_the_mean_size": 1.4, "mean_absolute_difference_in_changes_between_members_as_percent_of_their_mean_size": 5.4}}}, {"quantity": "the adiabatic electron affinity, in eV", "methods_and_checks": ["Single points in PySCF, in a triple-zeta basis with diffuse functions (quadruple zeta for CCSD(T)), on ωB97X-D3(BJ) structures, with a shared spin–orbit shift and, unless the value is vertical, zero-point energy. A member may never have been made. Each ion has the lowest form that any start reached. Other isomers weren't searched for, and may lie lower. The check that follows covers only the members that are marked as within it. On 36 measured adiabatic electron affinities of transition metals' compounds (mostly oxides and carbonyls, with only two halides), ωB97M-V is off by a mean of 0.20 eV (9.8%), which passes the limit of 12% that was set beforehand, as do its trends."], "members": [{"member": "LaCp", "note": "The methods disagree on the spin of LaCp: the triplet is lower in PBE0-D3(BJ) and r²SCAN-D4, by up to 0.06 eV. The relaxed LaCp is taken as the singlet in every method. In ωB97M-V, LaCp is a mixture of spins (⟨S²⟩ is 0.45, against 0.00 for a pure singlet), and no energy is corrected for that. Its own record has more doubts.", "ωB97M-V": 0.56, "PBE0-D3(BJ)": 0.61, "r²SCAN-D4": 0.62, "B2GP-PLYP-D3(BJ)": 0.55, "CCSD(T)": 0.77}, {"member": "LaCp2", "note": "The triplet of LaCp2⁻ lies too close to its singlet to be sure of its spin. In ωB97M-V, LaCp2⁻ is a mixture of spins (⟨S²⟩ is 0.59, against 0.00 for a pure singlet), and no energy is corrected for that.", "ωB97M-V": 0.39, "PBE0-D3(BJ)": 0.47, "r²SCAN-D4": 0.51, "B2GP-PLYP-D3(BJ)": 0.44}, {"member": "LaCp3", "ωB97M-V": 0.37, "PBE0-D3(BJ)": 0.49, "r²SCAN-D4": 0.62, "B2GP-PLYP-D3(BJ)": 0.49}], "agreement": {"margin": 0.05, "all methods": {"on_each_member's_sign": {"agree": 3, "disagree": 0}, "on_each_pair's_order": {"agree": 1, "disagree": 0, "too_close_to_tell": 2}}, "PBE0-D3(BJ) against ωB97M-V": {"on_each_member's_sign": {"agree": 3, "disagree": 0}, "on_each_pair's_order": {"agree": 2, "disagree": 0, "too_close_to_tell": 1}, "mean_difference": 0.0833, "mean_absolute_difference_as_percent_of_the_mean_size": 18.9, "mean_absolute_difference_in_changes_between_members_as_percent_of_their_mean_size": 36.8}, "r²SCAN-D4 against ωB97M-V": {"on_each_member's_sign": {"agree": 3, "disagree": 0}, "on_each_pair's_order": {"agree": 1, "disagree": 0, "too_close_to_tell": 2}, "mean_difference": 0.143, "mean_absolute_difference_as_percent_of_the_mean_size": 32.6, "mean_absolute_difference_in_changes_between_members_as_percent_of_their_mean_size": 100.0}, "B2GP-PLYP-D3(BJ) against ωB97M-V": {"on_each_member's_sign": {"agree": 3, "disagree": 0}, "on_each_pair's_order": {"agree": 2, "disagree": 0, "too_close_to_tell": 1}, "mean_difference": 0.0533, "mean_absolute_difference_as_percent_of_the_mean_size": 13.6, "mean_absolute_difference_in_changes_between_members_as_percent_of_their_mean_size": 68.4}}}, {"quantity": "the peak of the total cross section for ionisation by electrons, in Å²", "methods_and_checks": ["The binary-encounter-Bethe (BEB) model, on PySCF's Hartree–Fock orbitals with its threshold moved to DFT's ionisation energy, or on G₀W₀'s levels from ωB97X-D3(BJ). Both have core potentials beyond Ne. On 1 measured peak cross section of a transition metal's compound, BEB on Hartree–Fock's levels is off by 0.30 Å² (2.0%), but that is too few to judge."], "members": [{"member": "LaCp", "note": "The methods disagree on the spin of LaCp: the triplet is lower in PBE0-D3(BJ) and r²SCAN-D4, by up to 0.06 eV. The relaxed LaCp is taken as the singlet in every method. In ωB97M-V, LaCp is a mixture of spins (⟨S²⟩ is 0.45, against 0.00 for a pure singlet), and no energy is corrected for that.", "BEB on Hartree–Fock's levels": 19.6, "BEB on G₀W₀'s levels": 21.1}, {"member": "LaCp2", "note": "Hartree–Fock's electronic state is only partly like DFT's, so the sum on its levels is rougher than usual.", "BEB on Hartree–Fock's levels": 27.9, "BEB on G₀W₀'s levels": 33.1}, {"member": "LaCp3", "BEB on Hartree–Fock's levels": 37.7, "BEB on G₀W₀'s levels": 43.1}], "agreement": {"BEB on G₀W₀'s levels against BEB on Hartree–Fock's levels": {"on_each_member's_sign": {"agree": 3, "disagree": 0}, "on_each_pair's_order": {"agree": 3, "disagree": 0}, "mean_difference": 4.03, "mean_absolute_difference_as_percent_of_the_mean_size": 14.2, "mean_absolute_difference_in_changes_between_members_as_percent_of_their_mean_size": 21.5}}}, {"quantity": "the mean static electronic polarisability, in Å³", "methods_and_checks": ["ωB97M-V without its VV10 term, in PySCF, with all electrons in x2c-TZVPPall and diffuse functions. The polarisability is the electronic part alone, from the dipole in small static fields. The check that follows covers only the members that are marked as within it. On 16 measured polarisabilities (of hydrides, halides, three metallocenes and OsO4), ωB97M-V is off by a mean of 0.31 Å³ (3.6%), which passes the limit of 6% that was set beforehand, as do its trends."], "members": [{"member": "LaCp", "note": "The methods disagree on the spin of LaCp: the triplet is lower in PBE0-D3(BJ) and r²SCAN-D4, by up to 0.06 eV. The relaxed LaCp is taken as the singlet in every method. In ωB97M-V, LaCp is a mixture of spins (⟨S²⟩ is 0.45, against 0.00 for a pure singlet), and no energy is corrected for that.", "ωB97M-V": 36.7}, {"member": "LaCp2", "note": "It has no value, since the dipole didn't change linearly with the field."}, {"member": "LaCp3", "ωB97M-V": 29.3}]}]}